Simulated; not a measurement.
{"formula": "MnSiO3", "space_group": "P2_1/c", "property": "the thermal expansion, the Grüneisen parameter, and the volume and bulk modulus when warm", "method": {"name": "quasi-harmonic phonons, starting from the crystal as relaxed in r²SCAN+U (U = 1.7 eV on Mn)", "program": "The DFT code; the learned potential PET-OMat; the learned potential PET-MAD", "settings": {"functional": "PBEsol", "axes": false}, "run_in": "PBEsol", "by_quantity": ["Grüneisen parameter: PBEsol, quasi-harmonic to first order, at 300 K, on the crystal relaxed again in that", "heat capacity: PBEsol, quasi-harmonic to first order, at constant pressure, with the electrons' part, if any, at 300 K, on the crystal relaxed again in that", "linear thermal expansion: PBEsol, quasi-harmonic to first order, at 300 K, on the crystal relaxed again in that; a mean over directions", "mean linear thermal expansion: PBEsol, quasi-harmonic to first order, on the crystal relaxed again in that; a mean over directions"], "in_general": "Phonons at a few wavevectors are calculated with the crystal pulled and pushed, after relaxing it in the chosen functional. Grüneisen's relation gives the expansion, at the volume of 0 K. Further anharmonicity and magnetic disorder are left out. For 50 simple crystals at 300 K, PBEsol and r²SCAN were typically 5–10% off measurement, and one time in ten a quarter off (Adachi, 2009; Corruccini and Gniewek, 1961; others). The DFT code gives the forces and stresses. Our own scripts take the compliance and the phonons by finite differences, and sum over the modes. Learned potentials, on structures that they relaxed, usually guide the choice of wavevectors and swelling.", "caveats": ["Here the full approximation takes each frequency as a straight line in the strain. In our test on seven cubic crystals, a fifth to a third of its rise over the first-order value came from that simplification.", "This first-order formula was chosen here over the full quasi-harmonic one because it matched measured expansions better, and this crystal may have been among those compared."]}, "caution": "Some of these results are doubtful; see the notes after them.", "structure": {"cell": {"a": 9.616, "b": 9.234, "c": 5.318, "beta": 102.89}, "sites": [["Mn", "4e", 0.2481, 0.0122, 0.4797], ["Mn", "4e", 0.249, 0.649, 0.4836], ["Si", "4e", 0.0505, 0.1653, 0.8004], ["Si", "4e", 0.4552, 0.1628, 0.2414], ["O", "4e", 0.1013, 0.213, 0.1081], ["O", "4e", 0.1225, 0.6593, 0.77], ["O", "4e", 0.1297, 0.0182, 0.7548], ["O", "4e", 0.3722, 0.6615, 0.1945], ["O", "4e", 0.3801, 0.0071, 0.2187], ["O", "4e", 0.3968, 0.2404, 0.4792]], "relaxed_in": "r²SCAN+U (U = 1.7 eV on Mn)", "starting_structure": "a measured one from the Crystallography Open Database"}, "values": {"mean_linear_thermal_expansion_at_300_K_by_PBEsol_in_10⁻⁶/K": 11.5, "mean_linear_thermal_expansion_from_300_to_1000_K_by_PBEsol_in_10⁻⁶/K": 12.5, "mean_Grüneisen_parameter_at_300_K_by_PBEsol": 0.78, "thermal_pressure_coefficient_at_300_K_by_PBEsol_in_MPa/K": 1.94, "Reuss_bulk_modulus_at_300_K_by_PBEsol_in_GPa": null, "heat_capacity_at_constant_pressure_at_300_K_by_PBEsol_in_J/(K·mol_of_atoms)": 17.6, "volume_at_300_K_with_vibrations_by_PBEsol_in_Å³_per_atom": "11.74 (and 11.58 without them)", "mean_linear_thermal_expansion_at_300_K_in_the_full_quasi-harmonic_approximation_by_PBEsol_in_10⁻⁶/K": null, "share_of_the_positive_part_of_the_expansion_at_300_K_that_modes_with_a_negative_Grüneisen_parameter_cancel_by_PBEsol_in_%": 3}, "notes_on_the_results": {"notes": ["Thermal expansion, quasi-harmonic to first order, in the DFT code with PBEsol, after relaxing the crystal again in that method, to 11.58 Å³ per atom and space group C2/c, with 20 atoms in its primitive cell. Its largest moment there is 4.01 μB, where r²SCAN+U gave 4.23. The phonons are frozen waves at 2 special wavevectors, in supercells of up to 40 atoms, with the crystal pulled and pushed by up to 0.8%. As a check, a set that samples the zone more coarsely (one special wavevector, in a supercell of 40 atoms) gives a mean coefficient of 12.1 × 10⁻⁶/K and a mean Grüneisen parameter of 0.82. Both sets were chosen from the lattice alone, since none of the learned potentials could guide the choice.", "Structure in PBEsol: {\"group\": \"C2/c\", \"cell\": {\"a\": 9.889, \"b\": 9.409, \"c\": 5.304, \"beta\": 110.2}, \"sites\": [[\"Mn\", \"4e\", 0, 0.1159, 0.25], [\"Mn\", \"4e\", 0, 0.7632, 0.25], [\"Si\", \"8f\", 0.1986, 0.4174, 0.2331], [\"O\", \"8f\", 0.1245, 0.2644, 0.1305], [\"O\", \"8f\", 0.1249, 0.0831, 0.6533], [\"O\", \"8f\", 0.1442, 0.4729, 0.4758]]} Neighbours: Mn1 has 6 O (2 at 2.09, 2 at 2.10 and 2 at 2.39 Å) [MnO₆ octahedron, uneven bonds, angles 77 to 102°]. Mn2 has 4 O (2 at 1.98 and 2 at 2.08 Å) [MnO₄, with angles of 92, 93, 97 and 165°]. Si has 4 O (1 at 1.62, 2 at 1.64 and 1 at 1.65 Å) [SiO₄ tetrahedron, angles 107 to 115°]. O1 has 1 Si at 1.62 Å and 2 Mn at 1.98 and 2.10 Å. O2 has 1 Si at 1.64 Å and 3 Mn (1 at 2.08, 1 at 2.09 and 1 at 2.39 Å). O3 has 2 Si at 1.64 and 1.65 Å (138° apart). The shortest Mn–Mn distance is 2.89 Å, Si–Si 3.07 Å and Mn–Si 3.14 Å.", "At 300 K the mean linear coefficient is 11.5 × 10⁻⁶/K. The mean coefficient is 7.7 at 100 K, 10.4 at 200 K, 12.0 at 400 K, 12.4 at 500 K, 12.7 at 700 K, 12.9 at 1000 K and 13.0 at 1300 K, and averages 12.5 from 300 to 1000 K. The modes and the stiffness are kept as at 0 K, so a real crystal's coefficient usually rises further when hot.", "At 300 K the coefficient is the mean Grüneisen parameter, 0.78, times the heat capacity, 2.48 J/(K cm³), over three times the bulk modulus, 56.4 GPa by Reuss's bound, all at the volume that zero-point motion gives at 0 K. The first two multiply to the thermal pressure coefficient, by which the pressure rises at fixed volume: 1.94 MPa/K. The full quasi-harmonic approximation, which lets the crystal soften as it swells, gives 14.0 × 10⁻⁶/K, which differs by over 15%, and so isn't counted as a result. In our test on alkali halides it was, in PBEsol, 30 to 60% above measurement, and in r²SCAN 10 to 25%, while the first-order value was within 10% in both. Here the full approximation takes each frequency as a straight line in the strain. In our test on seven cubic crystals, a fifth to a third of its rise over the first-order value came from that simplification.", "The lowest third of the modes, at 143 cm⁻¹ on average and with 48% of their kinetic energy on Mn, have a Grüneisen parameter of 1.37, and add 9.2 × 10⁻⁶/K to the mean coefficient. For the middle third (359 cm⁻¹, 74% on O) those are 0.31 and 1.7, and for the highest (799 cm⁻¹, 65% on O) 0.23 and 0.6. In the coarser set of wavevectors the parameters differ from these by up to 0.07, and the frequencies by up to 4%. Modes with a negative Grüneisen parameter cancel 3% of what the rest adds. In the coarser set that share is 3%.", "Zero-point motion changes the static crystal's volume by +0.63%, and warming to 300 K by a further +0.72%, which makes 11.74 Å³ per atom. The bulk modulus, 62.5 GPa in the static crystal, changes far more steeply with that than a crystal's usually does. So the 49.3 GPa that it comes to when warm isn't counted as a result, and the coefficients, which are divided by it, are less sure. The heat capacity at 300 K is 17.4 J/(K·mol of atoms) at constant volume, and 17.6 at constant pressure.", "The calculated modes' frequencies follow, in cm⁻¹ at the volume of 0 K, with each one's Grüneisen parameter under an even pressure in brackets. At q = (1/2, 1/2, 0), which stands for 50.0% of the zone: 59 (0.89), 65 (4.78), 74 (0.60), 78 (2.75), 84 (1.51), 105 (0.21), 108 (0.42), 122 (3.01), 124 (0.03), 133 (3.22), 137 (2.16), 140 (0.91), 148 (0.73), 153 (0.58), 160 (1.00), 183 (0.48), 194 (2.50), 200 (1.88), 225 (0.49), 248 (0.53), 252 (0.90), 260 (0.60), 270 (0.57), 283 (0.28), 286 (0.36), 295 (0.34), 311 (0.88), 330 (0.58), 334 (0.70), 336 (0.65), 362 (−0.05), 375 (−0.59), 396 (−0.22), 417 (−0.10), 427 (0.45), 429 (0.16), 441 (−0.15), 451 (0.21), 470 (0.23), 480 (0.24), 488 (0.33), 493 (0.06), 516 (0.32), 519 (0.22), 609 (0.35), 630 (0.37), 749 (0.22), 750 (0.03), 824 (0.41), 825 (0.39), 885 (0.43), 904 (0.56), 919 (0.27), 923 (0.45), 945 (0.36), 971 (−0.14), 975 (−0.11), 986 (0.17), 1026 (−0.17), 1059 (0.01). At q = (1/2, 1/2, 1/2), which stands for 50.0% of the zone: 70 (0.61), 80 (0.10), 85 (5.96), 93 (5.62), 99 (0.52), 114 (−0.08), 116 (1.31), 121 (−0.42), 136 (1.77), 139 (1.40), 142 (0.74), 155 (1.60), 173 (2.63), 183 (0.63), 186 (0.43), 189 (0.54), 204 (1.60), 210 (−0.07), 231 (−0.01), 246 (0.71), 252 (0.46), 260 (0.69), 273 (−0.09), 280 (0.02), 290 (0.85), 292 (0.69), 302 (0.49), 311 (0.75), 347 (0.11), 356 (0.21), 357 (0.32), 371 (0.25), 387 (0.18), 404 (0.25), 410 (−0.20), 418 (0.11), 439 (0.22), 464 (0.13), 469 (0.07), 488 (0.16), 502 (0.11), 506 (0.18), 517 (0.06), 528 (0.22), 652 (0.27), 653 (0.26), 669 (0.29), 673 (0.29), 842 (0.36), 849 (0.37), 870 (0.38), 871 (0.39), 2 × 910 (0.54), 940 (0.47), 947 (0.48), 1024 (−0.17), 1025 (−0.18), 1041 (−0.16), 1043 (−0.18). Here q is in the reciprocal axes of the conventional cell.", "In DFT the crystal is stable at the wavevectors that were calculated, at the volume that it has at rest. But in the learned potential PET-OMat, which relaxes the structure in place of DFT, the crystal doesn't keep its structure. None of the distortions that DFT tried, frozen in with nothing relaxed, lowers its energy noticeably. If it has a very soft mode after all, DFT's wavevectors miss what that adds. Left out are defects, melting and other changes of phase, and any anharmonicity beyond the modes' shift with strain. The spins keep their order at 0 K, so what its loss does to the volume, which makes Invar and other magnets shrink, is left out too."], "on_the_method": {"caveats": ["The full quasi-harmonic approximation, which lets the crystal soften as it swells and here, as a simplification, takes each frequency as a straight line in the strain, gives 14.0 × 10⁻⁶/K, which differs by over 15%, and so isn't counted as a result. In our test on alkali halides it was, in PBEsol, 30 to 60% above measurement, and in r²SCAN 10 to 25%, while the first-order value was within 10% in both."]}}, "run_times": {"this_calculation": ["PBEsol single point, 41 runs (spin-polarised): from 18 s (20 atoms, 96 k-points) to 33 s (40 atoms, 20 k-points) on 4 vCPUs (AMD EPYC), summing to 15 min.", "PBEsol single point, 127 runs (spin-polarised): from 18 s (80 atoms, 12 k-points) to 2.6 min (40 atoms, 84 k-points) on 16 vCPUs, summing to 83 min.", "PBEsol relaxation, 3 runs (40 atoms, spin-polarised): from 24 s (20 k-points, 6 steps) to 60 s (84 k-points, 2 steps) on 16 vCPUs (AMD EPYC), summing to 2.0 min.", "The learned potential PET-OMat, relaxation (20 atoms): 15 s on 4 vCPUs (AMD EPYC).", "The learned potential PET-OMat, search for soft phonons and shears in small supercells, with nothing relaxed (40-atom unit cell, 6 irreducible q-points): 49 s on 4 vCPUs (AMD EPYC).", "The learned potential PET-MAD, search for soft phonons and shears in small supercells, with nothing relaxed (40-atom unit cell, 6 irreducible q-points): 82 s on 4 vCPUs (AMD EPYC).", "Together these used 24 vCPU-hours."]}}